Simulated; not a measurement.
{"formula": "C14H12Br2HgN2O4", "space_group": "C2/c", "property": "relaxed structure and formation energy", "method": {"name": "r²SCAN+rVV10", "program": "dft", "known_error": "On molecular and organic crystals with hydrogen in our tests, none with a Hubbard U, it put 14 formation energies 0.1 eV per atom below their measured enthalpies, and made volumes 5% too small, on average. Its competing phases and elements may have used any of our builds. Put on one zero, their energies agreed within 0.13 meV per atom in nine of ten, but about one magnetic run in fifty ended in another state."}, "notes": ["The values with spin–orbit coupling rest on a further run, with no atom moved. All the others leave it out.", "The hull is built from a list of measured and predicted phases of these elements, in the same method. Most of those were relaxed by a learned potential and then loosely by DFT, which in a few left the potential's cell as it was.", "The formation energy leaves out zero-point energy, which matters with so much hydrogen.", "An organic compound can lie far above the hull and still keep, since its bonds change only over high barriers.", "The groups are judged by their atoms' distances, and leave out bonds to metals.", "A label such as H1 counts that element's sites, in the structure's order.", "Our list of phases has no other structure of this formula, so none was compared.", "The gap in r²SCAN+rVV10 is typically 20 to 30% too narrow, by our tests."], "values": {"formation_energy_eV_per_atom": -0.264, "energy_above_hull_meV_per_atom": 248, "cohesive_energy_eV_per_atom": 4.85, "band_gap_eV": 3.43, "gap_is_direct": false, "least_direct_gap_eV": 3.47, "density_g_per_cm3": 2.64, "volume_Å3_per_atom": 11.36, "magnetic_order": "none", "formation_energy_with_spin_orbit_eV_per_atom": -0.264, "band_gap_with_spin_orbit_eV": 3.38, "least_direct_gap_with_spin_orbit_eV": 3.41, "covalent_groups_of_non_metals_per_formula_unit": {"C14H12N2O4": 1}, "dimensions_of_bonding": 1, "is_polar": false, "nearest_neighbours_Å": {"H–C": 1.08, "C–O": 1.21, "N–C": 1.33, "C–C": 1.38, "N–Hg": 2.43, "Hg–Br": 2.52}, "neighbours": {"N": "2 C at 1.33 and 1.34 Å (119° apart) and 1 Hg at 2.43 Å", "H1, H2, H3, H4, H5 and H6": "1 C at 1.08 to 1.09 Å", "Hg": "2 N at 2.43 Å and 2 Br at 2.52 Å [HgN₂Br₂, with angles of 97, 99, 105 and 155°]", "C1 and C3": "1 H at 1.08 Å, 1 N at 1.33 to 1.34 Å and 1 C at 1.39 Å (N–C–C 122°)", "C2 and C4": "1 H at 1.08 Å and 2 C at 1.38 to 1.39 Å (C–C–C 119°)", "C5": "3 C (2 at 1.39 and 1 at 1.48 Å)", "C6": "2 O at 1.21 and 1.35 Å and 1 C at 1.48 Å", "C7": "2 H at 1.09 Å (110° apart), 1 O at 1.44 Å and 1 C at 1.52 Å (O–C–C 109°)", "O1": "2 C at 1.35 and 1.44 Å (116° apart)", "O2": "1 C at 1.21 Å", "Br": "1 Hg at 2.52 Å"}, "lowest_mixture_of_other_formulas": [{"formula": "C", "share_of_atoms": 0.377}, {"formula": "NH4HCO3", "space_group": "Pccn", "share_of_atoms": 0.229, "formation_energy_eV_per_atom": -0.965, "structure_is_from": "the Materials Project"}, {"formula": "NH4Br", "space_group": "P-43m", "share_of_atoms": 0.206, "formation_energy_eV_per_atom": -0.6, "structure_is_from": "the Materials Project"}, {"formula": "H2O", "space_group": "R-3", "share_of_atoms": 0.137, "formation_energy_eV_per_atom": -1.067, "structure_is_from": "the Materials Project"}, {"formula": "HgBr", "space_group": "I4/mmm", "share_of_atoms": 0.046, "formation_energy_eV_per_atom": -0.492, "structure_is_from": "the Materials Project"}, {"formula": "Hg", "share_of_atoms": 0.006}], "energy_above_that_mixture_meV_per_atom": 248}, "structure": {"cell": {"a": 22.808, "b": 4.679, "c": 15.395, "beta": 104.53}, "sites": [["N", "8f", 0.072, 0.2194, 0.2065], ["H", "8f", 0.0234, 0.2018, 0.0744], ["H", "8f", 0.0883, 0.1772, 0.5324], ["H", "8f", 0.1255, 0.2166, 0.3361], ["H", "8f", 0.1757, 0.3683, 0.6531], ["H", "8f", 0.1994, 0.2435, 0.0494], ["H", "8f", 0.2169, 0.462, 0.486], ["Hg", "4e", 0, 0.5368, 0.25], ["C", "8f", 0.0619, 0.114, 0.1233], ["C", "8f", 0.0983, 0.0962, 0.6004], ["C", "8f", 0.1191, 0.1241, 0.2698], ["C", "8f", 0.1463, 0.2015, 0.6665], ["C", "8f", 0.1573, 0.0878, 0.7527], ["C", "8f", 0.2071, 0.2055, 0.8243], ["C", "8f", 0.2351, 0.352, 0.0264], ["O", "8f", 0.2195, 0.0402, 0.8984], ["O", "8f", 0.2331, 0.4268, 0.8178], ["Br", "8f", 0.0645, 0.3445, 0.9045]], "relaxed_in": "r²SCAN+rVV10", "before_relaxation": {"source": "a measured one from the Crystallography Open Database", "space_group": "C2/c", "cell": {"a": 22.786, "b": 4.918, "c": 15.303, "beta": 104.24}, "sites": [["N", "8f", 0.0707, 0.2086, 0.2072], ["H", "8f", 0.0279, 0.1783, 0.078], ["H", "8f", 0.09, 0.1518, 0.5394], ["H", "8f", 0.1255, 0.1869, 0.3294], ["H", "8f", 0.1698, 0.3315, 0.651], ["H", "8f", 0.2037, 0.2576, 0.0489], ["H", "8f", 0.2171, 0.4983, 0.4869], ["Hg", "4e", 0, 0.5153, 0.25], ["C", "8f", 0.061, 0.1098, 0.1231], ["C", "8f", 0.0975, 0.0882, 0.5997], ["C", "8f", 0.1177, 0.1135, 0.2703], ["C", "8f", 0.1449, 0.1918, 0.6653], ["C", "8f", 0.1558, 0.0899, 0.7521], ["C", "8f", 0.2056, 0.2024, 0.8239], ["C", "8f", 0.2358, 0.3496, 0.0264], ["O", "8f", 0.2181, 0.0472, 0.8987], ["O", "8f", 0.2316, 0.4118, 0.8166], ["Br", "8f", 0.0628, 0.3637, 0.9025]]}}, "measured": ["Measured at 173 K: a = 22.786 Å, b = 4.918 Å, c = 15.303 Å and β = 104.24° (Vallejos et al., Journal of Solid State Chemistry, 2015; COD 1562082). The relaxed volume is 4.3% smaller. In the measured cell, the relaxed fractional coordinates put every atom but H within 0.11 Å of its measured place, and every H within 0.23 Å. A measured place of H is often rough, above all where it was found with X-rays, which hardly see H and put it too near the atom that it is bonded to."], "notes_on_the_results": {"notes": ["DFT reaches this structure both by itself and after a learned potential has taken the relaxation's first steps. No distortion of lower symmetry was looked for, except any that an order of spins or orbitals brings, so the crystal may be unstable against one.", "The strongest bonds, judged by their lengths, form chains, and the shortest contact between those is H–H at 2.47 Å. Between atoms other than H it is C–O at 2.99 Å.", "The formation energy is relative to N₂ molecules, H₂ molecules, solid Hg, graphite, O₂ molecules and solid Br₂.", "No moments survive from a start with parallel spins.", "The band gap is indirect, from a point near k = (0.44, 0, −0.56) to the zone-boundary point k = (1, 0, 0). At their nearest, the two edges' k-points lie 0.21 Å⁻¹ apart. The least direct gap lies at a point near k = (0.67, 0, 0.22). Here k is in the reciprocal axes of the conventional cell."]}, "run_times": {"relaxation_and_ground_state": ["The learned potential PET-MAD, first guess at the structure, which DFT may not use (70 atoms): 51 s on 4 vCPUs (AMD EPYC).", "r²SCAN+rVV10 single point, 3 runs (70 atoms): from 16 s (10 k-points) to 18 s (15 k-points, spin-polarised) on 16 vCPUs (AMD EPYC), summing to 52 s.", "r²SCAN+rVV10 relaxation, 4 runs (70 atoms): from 14 s (15 k-points, 2 steps) to 43 s (15 k-points, 14 steps) on 16 vCPUs (AMD EPYC), summing to 1.8 min.", "r²SCAN+rVV10 single point with band energies, 3 runs (70 atoms, 15 k-points): from 12 s (bands at 28 k-points) to 30 s (bands at 60 k-points) on 16 vCPUs (AMD EPYC), summing to 56 s.", "r²SCAN+rVV10+SOC single point with band energies (70 atoms, 10 k-points, bands at 11 k-points): 32 s on 16 vCPUs (AMD EPYC).", "Together these used 69 vCPU-minutes."]}}